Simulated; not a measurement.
{"material": "amorphous Zr₉₃Al₇ oxide", "family": "amorphous high-κ oxides", "design": {"base": "Zr", "second": "Al", "second_percent": 7, "third": null, "third_percent": 0, "fourth": null, "fourth_percent": 0, "nitrogen": 0}, "nominal_atomic_percent": {"Al": 2.36, "O": 66.27, "Zr": 31.37}, "method": "One cell of this glass, which learned potentials quenched from the melt and DFT then relaxed. One cell's values scatter about the glass's. Springs kept the hot anions from pairing. So fast a quench leaves more disorder than a real glass has, and the composition may really crystallise or unmix. VASP then calculated the cells in r²SCAN+rVV10 at one k-point, without spin. A cell counts as relaxed if no force is over 0.15 eV/Å. A learned potential proposes how the ions follow a strain or a field, and directions in which it slides are pinned. That can leave one cell's modulus a fifth too high. The moduli are Voigt's averages, an upper bound. Neighbours are counted within 1.32 times the cation's usual distance to its three nearest anions, and their means are over the cations. The mean bond length averages each kind of bond's median. The formation energy is from the elements' crystals and molecules, whose runs had their own cutoff and k-meshes, with no correction. The electrons' responses are plain r²SCAN's. The spectrum is of independent electrons on a finer mesh, with the empty bands raised by HSE06's shift. Tauc's line is fitted where α is 30,000 to 200,000 per cm, and no gap is given where it ends well below the cells' lowest transitions. The index is at 633 nm, from ε∞ in a finite field, with that spectrum's dispersion.", "check_against_measurements": {"summary": "Against measurements on dense films and bulk glasses of oxides and oxynitrides, this method's mean error, and its root-mean-square error in a change, were: density 1% low and 5% (45 cases); Young's modulus 18% low and 21% (29 cases); index 1% high and 3% (34 cases); dielectric constant κ 3% low and 37% (76 cases); Tauc gap 13% low and 23% (31 cases, and 1 with no value). Over amorphous materials of all sorts, they were 1% high and 2% for 50 bond lengths, and 1% high and 13% for 53 coordination numbers. No formation energy or thermal conductivity was compared.", "properties": {"density": {"bar": "met", "least_change_taken_as_resolved": "12%"}, "Young's modulus": {"bar": "missed, with an error in a change of 21% (23% among films), against a bar of 11% and 64% for predicting no change", "least_change_taken_as_resolved": "26%"}, "refractive index": {"bar": "missed, with an error in a change of 4.1% among films, against a bar of 3.5% and 19% for predicting no change", "least_change_taken_as_resolved": "7%"}, "dielectric constant κ": {"bar": "missed, with an error in a change of 37% (45% among films), against a bar of 15% and 90% for predicting no change", "least_change_taken_as_resolved": "57%"}, "Tauc gap": {"bar": "missed, with an error in a change of 23%, against a bar of 9% and 39% for predicting no change", "least_change_taken_as_resolved": "26%"}, "mean bond length": {"bar": "missed, with an error in a change of 2.7% among films, against a bar of 2% and 22% for predicting no change", "least_change_taken_as_resolved": "4%"}, "mean coordination number": {"bar": "missed, with an error in a change of 13% (15% among films), against a bar of 10% and 69% for predicting no change", "least_change_taken_as_resolved": "17%"}}}, "known_limit": "In the comparison with measurements, five of nine films with much La or Zr had a calculated κ of 1.6 to 1.8 times the measured one, though two of LaLuO₃ had a third too little. So a rise in κ that comes from adding either may not be real.", "atoms_in_the_cell": {"Al": 2, "O": 65, "Zr": 31}, "density_g_per_cm3": 5.513, "youngs_modulus_gpa": 148.834, "mean_coordination": 6.485, "mean_bond_length_angstrom": 2.116, "formation_energy_ev_per_atom": -3.654, "static_dielectric_constant": 25.45, "refractive_index": 2.192, "tauc_gap_ev": 5.179, "bulk_modulus_gpa": 150.731, "shear_modulus_gpa": 55.725, "electronic_dielectric_constant": 4.641, "hse06_gap_between_levels_at_gamma_ev": 5.236, "failures": [], "structure_from_the_learned_potential": {"cubic_cell_side_angstrom": 10.577, "positions_angstrom": {"Al": [[9.785, 9.977, 1.802], [8.908, 3.483, 0.479]], "O": [[6.071, 6.691, 7.302], [6.107, 6.59, 4.417], [2.385, 2.527, 2.495], [9.584, 7.169, 5.159], [3.465, 7.02, 10.271], [8.109, 10.434, 2.0], [3.092, 2.125, 8.16], [5.064, 4.692, 2.723], [8.543, 7.503, 7.557], [9.366, 9.898, 4.675], [2.786, 2.068, 5.019], [8.057, 1.894, 0.213], [2.752, 9.576, 0.852], [8.537, 10.252, 7.195], [7.985, 4.247, 9.701], [7.998, 1.99, 4.307], [5.55, 1.651, 1.159], [9.418, 8.318, 1.452], [0.884, 3.13, 7.759], [0.946, 7.491, 6.956], [3.411, 0.217, 6.534], [4.24, 0.352, 10.011], [6.171, 2.012, 8.804], [1.879, 7.791, 4.58], [5.971, 1.178, 6.337], [2.776, 5.024, 5.572], [5.848, 5.353, 0.357], [1.153, 7.038, 1.884], [5.11, 2.204, 3.655], [5.118, 9.448, 8.112], [5.588, 9.213, 1.257], [7.763, 9.895, 9.56], [8.598, 2.39, 7.615], [3.453, 7.164, 7.247], [2.815, 4.994, 8.475], [3.973, 3.418, 0.202], [1.963, 1.509, 0.048], [4.016, 7.43, 2.447], [8.333, 6.864, 10.338], [10.394, 2.503, 2.83], [9.772, 4.845, 1.286], [3.16, 0.15, 3.128], [4.24, 9.039, 4.841], [0.691, 8.128, 9.945], [7.052, 8.731, 5.706], [0.392, 0.504, 8.351], [5.569, 4.374, 8.49], [6.203, 7.835, 9.672], [10.298, 3.005, 9.95], [1.104, 10.046, 5.975], [7.468, 3.57, 1.793], [7.054, 7.306, 2.242], [7.849, 4.886, 7.216], [0.218, 1.958, 5.337], [6.223, 10.437, 3.775], [0.214, 4.899, 3.799], [10.23, 4.652, 6.188], [8.014, 4.859, 4.388], [0.693, 10.1, 2.705], [5.219, 3.965, 5.847], [10.138, 0.046, 0.182], [2.693, 5.006, 2.871], [0.152, 5.711, 9.1], [1.876, 4.827, 0.402], [2.567, 9.105, 8.58]], "Zr": [[10.233, 6.722, 0.443], [1.257, 1.231, 3.675], [2.219, 8.434, 2.642], [7.734, 0.13, 5.272], [3.55, 1.152, 1.259], [9.717, 4.167, 8.15], [6.018, 3.262, 10.502], [7.073, 1.521, 2.424], [4.647, 0.827, 8.122], [1.92, 6.913, 8.765], [6.676, 3.127, 7.157], [7.037, 8.835, 7.839], [1.969, 3.306, 9.502], [1.554, 1.421, 6.849], [7.671, 6.498, 5.796], [9.55, 3.442, 4.59], [3.818, 3.775, 4.148], [5.595, 8.323, 3.409], [4.417, 8.855, 10.109], [0.936, 6.065, 5.289], [1.362, 10.121, 9.929], [6.895, 5.374, 2.748], [9.008, 0.922, 9.197], [4.453, 0.626, 4.734], [9.955, 8.818, 6.283], [7.49, 8.616, 0.658], [3.793, 5.497, 1.128], [4.255, 5.352, 7.097], [2.764, 8.8, 6.291], [1.012, 4.145, 2.114], [6.939, 5.952, 9.099]]}}, "structure_relaxed_by_dft": {"cubic_cell_side_angstrom": 10.571, "positions_angstrom": {"Al": [[9.77, 9.978, 1.796], [8.902, 3.472, 0.487]], "O": [[6.068, 6.694, 7.296], [6.105, 6.586, 4.407], [2.37, 2.514, 2.501], [9.574, 7.181, 5.164], [3.456, 7.02, 10.271], [8.094, 10.417, 1.998], [3.111, 2.142, 8.15], [5.064, 4.687, 2.724], [8.536, 7.489, 7.575], [9.377, 9.922, 4.67], [2.78, 2.059, 5.023], [8.05, 1.883, 0.225], [2.746, 9.575, 0.851], [8.534, 10.248, 7.188], [7.982, 4.233, 9.696], [7.979, 2.0, 4.318], [5.542, 1.642, 1.144], [9.414, 8.32, 1.441], [0.887, 3.127, 7.757], [0.952, 7.509, 6.954], [3.414, 0.216, 6.544], [4.22, 0.352, 9.997], [6.191, 2.001, 8.794], [1.883, 7.792, 4.58], [5.965, 1.175, 6.324], [2.781, 5.033, 5.562], [5.841, 5.354, 0.357], [1.141, 7.015, 1.907], [5.098, 2.189, 3.632], [5.113, 9.436, 8.103], [5.572, 9.216, 1.262], [7.758, 9.887, 9.552], [8.6, 2.39, 7.582], [3.455, 7.158, 7.239], [2.824, 4.992, 8.472], [3.968, 3.421, 0.207], [1.965, 1.513, 0.039], [4.002, 7.42, 2.447], [8.327, 6.843, 10.345], [10.367, 2.489, 2.838], [9.757, 4.834, 1.294], [3.144, 0.136, 3.138], [4.246, 9.034, 4.843], [0.701, 8.12, 9.947], [7.076, 8.717, 5.696], [0.381, 0.485, 8.334], [5.572, 4.365, 8.479], [6.199, 7.834, 9.67], [10.281, 2.992, 9.943], [1.115, 10.06, 5.942], [7.453, 3.563, 1.789], [7.052, 7.314, 2.24], [7.845, 4.884, 7.211], [0.216, 1.962, 5.345], [6.224, 10.432, 3.778], [0.214, 4.89, 3.808], [10.231, 4.668, 6.196], [8.016, 4.865, 4.384], [0.689, 10.091, 2.687], [5.224, 3.964, 5.829], [10.128, 0.045, 0.176], [2.69, 4.991, 2.869], [0.164, 5.7, 9.092], [1.864, 4.825, 0.408], [2.572, 9.099, 8.575]], "Zr": [[10.228, 6.717, 0.448], [1.245, 1.208, 3.687], [2.207, 8.432, 2.644], [7.725, 0.139, 5.273], [3.548, 1.152, 1.269], [9.712, 4.17, 8.152], [6.021, 3.258, 10.478], [7.057, 1.523, 2.417], [4.652, 0.83, 8.117], [1.922, 6.907, 8.755], [6.679, 3.128, 7.136], [7.033, 8.825, 7.834], [1.977, 3.309, 9.503], [1.562, 1.434, 6.842], [7.672, 6.499, 5.789], [9.54, 3.436, 4.608], [3.815, 3.768, 4.142], [5.584, 8.318, 3.402], [4.41, 8.848, 10.103], [0.943, 6.063, 5.28], [1.357, 10.117, 9.919], [6.894, 5.379, 2.745], [8.996, 0.918, 9.18], [4.45, 0.617, 4.735], [9.956, 8.839, 6.278], [7.486, 8.615, 0.66], [3.791, 5.487, 1.128], [4.261, 5.351, 7.089], [2.772, 8.8, 6.297], [1.002, 4.134, 2.121], [6.938, 5.956, 9.101]]}}, "run_times": ["melt and quench on the learned potential PET-MAD-S 1.6 (with VASP's single points, to correct its pressure), 6 runs (98 to 101 atoms): 3,954 to 9,248 s each on 4 vCPUs (AMD EPYC, Intel Xeon).", "r²SCAN+rVV10 relaxation in VASP, 6 runs (98 to 101 atoms): 296 to 1,331 s each on 16 vCPUs (AMD EPYC, Intel Xeon).", "r²SCAN response to a field in VASP, 4 runs (98 to 101 atoms): 1,624 to 3,110 s each on 16 vCPUs (AMD EPYC, Intel Xeon).", "r²SCAN+rVV10 force constants in VASP, 4 runs (98 to 101 atoms): 460 to 658 s each on 16 vCPUs (AMD EPYC, Intel Xeon).", "r²SCAN+rVV10 elastic constants in VASP, 6 runs (98 to 101 atoms): 687 to 1,087 s each on 16 vCPUs (AMD EPYC, Intel Xeon).", "HSE06 levels in VASP, 4 runs (98 to 101 atoms): 238 to 320 s each on 16 vCPUs (AMD EPYC, Intel Xeon).", "r²SCAN optical spectrum in VASP, 4 runs (98 to 101 atoms): 743 to 916 s each on 16 vCPUs (AMD EPYC, Intel Xeon)."]}